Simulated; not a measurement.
{"formula": "RuIrZn6", "space_group": "Pmm2", "property": "orbital make-up of the electronic states", "method": {"name": "r²SCAN, with Löwdin's projections of the states", "program": "our DFT code", "known_error": "In our tests on 61 crystals, our DFT code and VASP agreed within 0.05 eV on a centre and 1 point on a share nine times in ten, but another choice of orbitals often changes a share by 10 to 60% of itself, and typically moves a centre by 0.1 eV, or by 0.3 for an early metal's d and 0.7 for a metal's p."}, "notes": ["Our DFT code projects the states on free atoms' orbitals, made orthogonal by Löwdin's method, and our own script averages over energy, so counts and shares are approximate.", "A shell's centre is the mean energy of the middle 80% of its filled states, over all its element's atoms, and its marks are the means around their 10% and 90% points. Its count includes its share of the bonds, so a formally empty shell has one too.", "In our tests against measurement (in arXiv:1505.05245 and arXiv:2007.11150), r²SCAN put the d states of Zn and Cd 1.6 to 3.2 eV too high.", "Energies are from the Fermi level, and states are counted down to −12 eV, or −17 for Zn 3d. A shell may have gaps between its marks, so its centre is a mean and needn't be a level. Weight in a distant band can pull a mark far out, and the centre too.", "Densities of states are of both spins, and are converged to about 5%, except beside narrow peaks and in dips. Those at the Fermi level are averaged over about 0.1 eV, so beside a steep edge they take in its tail.", "These states are calculated without spin–orbit coupling, which would split Ir 5d."], "caution": "Some of these results are doubtful; see the notes after them.", "structure": {"cell": {"a": 4.25, "b": 5.255, "c": 4.85}, "sites": [["Ru", "1a", 0, 0, 0], ["Ir", "1d", 0.5, 0.5, 0.3231], ["Zn", "1b", 0, 0.5, 0.0104], ["Zn", "1c", 0.5, 0, 0.3072], ["Zn", "2g", 0, 0.2443, 0.5046], ["Zn", "2h", 0.5, 0.2526, 0.8199]], "relaxed_in": "r²SCAN", "starting_structure": "a calculated one from the Open Quantum Materials Database"}, "values": {"filled_shells": {"Ru 4d": {"electrons_per_atom": 8.1, "centre_eV": -1.98, "lower_mark_eV": -5.1, "upper_mark_eV": -0.8}, "Ir 5d": {"electrons_per_atom": 8.6, "centre_eV": -2.76, "lower_mark_eV": -5.8, "upper_mark_eV": -1.3}, "Zn 3d": {"electrons_per_atom": 10.0, "centre_eV": -7.58, "lower_mark_eV": -8.2, "upper_mark_eV": -6.9}}, "states_at_the_fermi_level_per_eV_per_atom": 0.28, "mean_states_per_eV_per_atom_in_ranges_from_the_fermi_level": {"−1.5 to 0 eV": 0.54, "−0.3 to 0 eV": 0.26, "0 to 0.3 eV": 0.33, "0 to 1.5 eV": 0.31}, "shares_at_the_fermi_level_percent": {"Ru 4d": 31, "Ir 5d": 15, "Zn 3d": 2, "the rest": 52}, "states_at_the_fermi_level_per_eV_per_atom_of_its_element": {"Ru 4d": 0.7, "Ir 5d": 0.35, "Zn 3d": 0.008}}, "ground_state": {"method": "r²SCAN", "program": "our DFT code", "energy_above_hull_meV_per_atom": 28, "magnetic_order": "none"}, "notes_on_the_results": {"notes": ["Within 1.5 eV of the Fermi level the density of states, per eV and atom and averaged over about 0.1 eV, is highest (1.17) at the lower end of that range. Within 1.5 eV of the Fermi level it is lowest (0.26) at −0.15 eV.", "The rest of the states lies in shells that aren't named, such as most elements' outer s, or in no orbital, as between the atoms. At the Fermi level it is so large that the named shells are a poor description. Most metals' empty p shells aren't projected on, so their neighbours' counts and shares take in part of that weight."]}, "run_times": {"this_property": ["Our DFT code, r²SCAN single point with density of states (8 atoms, 448 k-points, 2,912-point k-mesh for the density of states): 43 s on 16 vCPUs (AMD EPYC)."]}}